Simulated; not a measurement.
{"formula": "La3Mg4", "space_group": "I4/mmm", "property": "electric field gradients and quadrupole couplings", "method": {"name": "r²SCAN", "program": "dft", "known_error": "In our tests on 74 crystals, 83 quadrupole couplings of various elements lay typically 10% from the measured ones, and within 25% four times in five, though small ones can be far off."}, "notes": ["The gradients are for atoms at rest. Vzz is the tensor's principal value of largest size. A coupling is the size of eQVzz/h, for the isotope's tabulated quadrupole moment Q (Stone, IAEA, INDC(NDS)-0833, 2021). A site's number counts its element's sites in the structure's order."], "caution": "Some of these results are doubtful; see the notes after them.", "values": {"sites": {"La1": {"Vzz_1e21_V_per_m2": -12.9, "asymmetry": 0.0, "Vzz_axis": "along c", "isotope": "139La", "quadrupole_coupling_size_MHz": 64.1, "highest_NQR_line_MHz": 13.7}, "La2": {"Vzz_1e21_V_per_m2": -14.2, "asymmetry": 0.0, "Vzz_axis": "along c", "isotope": "139La", "quadrupole_coupling_size_MHz": 70.9, "highest_NQR_line_MHz": 15.2}, "Mg1": {"Vzz_1e21_V_per_m2": -0.36, "asymmetry": 0.0, "isotope": "25Mg", "quadrupole_coupling_size_MHz": 1.71, "highest_NQR_line_MHz": 0.514}, "Mg2": {"Vzz_1e21_V_per_m2": -0.24, "asymmetry": 0.0, "isotope": "25Mg", "quadrupole_coupling_size_MHz": 1.18, "highest_NQR_line_MHz": 0.354}}}, "structure": {"cell": {"a": 3.507, "c": 33.474}, "sites": [["La", "2a", 0, 0, 0], ["La", "4e", 0, 0, 0.2945], ["Mg", "4e", 0, 0, 0.1305], ["Mg", "4e", 0, 0, 0.4257]], "relaxed_in": "r²SCAN", "starting_structure": "a calculated one from the Alexandria database"}, "ground_state": {"method": "r²SCAN", "program": "dft", "energy_above_hull_meV_per_atom": 82, "magnetic_order": "none"}, "notes_on_the_results": {"notes": ["At Mg1 and Mg2, a coarser mesh of k-points may change the gradient by up to a quarter, or by 0.04 × 10²¹ V/m² where it is small."]}, "run_times": {"this_property": ["r²SCAN single point with electric field gradients (7 atoms, 2,187 k-points): 12 s on 16 vCPUs (AMD EPYC).", "r²SCAN single point with electric field gradients (7 atoms, 900 k-points): 15 s on 4 vCPUs (AMD EPYC).", "Together these used 4.2 vCPU-minutes."]}}